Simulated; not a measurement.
{"series": "CH2CNCH2*, on the clean faces of conductors", "what_changes": "the face", "about": "These values are gathered from the members' own records, and the series may have further members that aren't given here. A pair of members is compared in the methods that have both. The methods disagree on it if two put it in opposite orders, each by more than any stated margin, and it's otherwise too close to tell if one is within that margin. Signs are counted likewise. A percentage is null where the mean size is within the margin. Agreement between methods doesn't show that they're right.", "quantities": [{"quantity": "the energy of 3 CH4(g) + NH3(g) → CH2CNCH2* + 5.5 H2(g), in eV", "methods_and_checks": ["Plane-wave PAW DFT. rev-vdW-DF2 made the structures and vibrations, from starts that learned potentials proposed, and r²SCAN+rVV10, optB88-vdW and RPBE are single points on those structures. optB88-vdW is close kin to rev-vdW-DF2, so their agreement shows little, and RPBE has no dispersion, so it binds large fragments too weakly. A star marks what is adsorbed. Each fragment is alone in its cell on a clean face, where a film that grows is crowded and rough. Energies are electronic, with no zero-point energy unless they say so. Against 9 binding energies of H, O and small molecules on Ru, Rh and Ir, derived from measurements, the mean absolute error was 0.33 eV (29% of the mean size) in rev-vdW-DF2, 0.49 (43%) in r²SCAN+rVV10, 0.33 (29%) in optB88-vdW and 0.29 (25%) in RPBE. In rev-vdW-DF2, all of them were too strong. RPBE's error is mostly that of NH₃ and two alkanes, which it binds too weakly or not at all. In rev-vdW-DF2, 7 differences between them of over 0.2 eV (0.61 on average) were 25% off, and 100% had the right sign. So rev-vdW-DF2 missed our pass mark (0.2 eV and 25%, with differences under 50% off and 85% right in sign). Trends between faces are barely tested. No measured case had a halogen, a precursor or a large ligand, or was on Mo or a compound."], "members": [{"member": "CoSi₂(111)", "rev-vdW-DF2": 4.07, "r²SCAN+rVV10": 4.48, "optB88-vdW": 4.1, "RPBE": 5.48}, {"member": "Cu(111)", "rev-vdW-DF2": 4.81, "r²SCAN+rVV10": 5.1, "optB88-vdW": 4.73, "RPBE": 6.15}, {"member": "IrSi(011)", "rev-vdW-DF2": 3.62, "r²SCAN+rVV10": 3.93, "optB88-vdW": 3.66, "RPBE": 4.88}, {"member": "NiSi(111)", "note": "It moves an atom of the slab by 0.87 Å, so it doesn't simply lie on the face as that was cut.", "rev-vdW-DF2": 3.0, "r²SCAN+rVV10": 3.17, "optB88-vdW": 2.98, "RPBE": 4.43}, {"member": "NiSi₂(111)", "rev-vdW-DF2": 3.98, "r²SCAN+rVV10": 4.36, "optB88-vdW": 3.93, "RPBE": 5.17}, {"member": "RhAl(110)", "rev-vdW-DF2": 3.79, "r²SCAN+rVV10": 4.17, "optB88-vdW": 3.75, "RPBE": 5.35}, {"member": "RuAl(100)", "rev-vdW-DF2": 3.02, "r²SCAN+rVV10": 3.72, "optB88-vdW": 2.84, "RPBE": 4.2}, {"member": "η₂-CuAl(001)", "rev-vdW-DF2": 3.1, "r²SCAN+rVV10": 3.6, "optB88-vdW": 2.93, "RPBE": 4.41}, {"member": "θ-CuAl₂(001)", "note": "It moves an atom of the slab by 0.96 Å, so it doesn't simply lie on the face as that was cut.", "rev-vdW-DF2": 2.76, "r²SCAN+rVV10": 3.16, "optB88-vdW": 2.52, "RPBE": 3.96}], "agreement": {"margin": 0.05, "all methods but RPBE": {"on_each_member's_sign": {"agree": 9, "disagree": 0}, "on_each_pair's_order": {"agree": 32, "disagree": 2, "too_close_to_tell": 2}}, "all methods": {"on_each_member's_sign": {"agree": 9, "disagree": 0}, "on_each_pair's_order": {"agree": 31, "disagree": 3, "too_close_to_tell": 2}}, "r²SCAN+rVV10 against rev-vdW-DF2": {"on_each_member's_sign": {"agree": 9, "disagree": 0}, "on_each_pair's_order": {"agree": 33, "disagree": 1, "too_close_to_tell": 2}, "mean_difference": 0.393, "mean_absolute_difference_as_percent_of_the_mean_size": 11.0, "mean_absolute_difference_in_changes_between_members_as_percent_of_their_mean_size": 21.2}, "optB88-vdW against rev-vdW-DF2": {"on_each_member's_sign": {"agree": 9, "disagree": 0}, "on_each_pair's_order": {"agree": 34, "disagree": 0, "too_close_to_tell": 2}, "mean_difference": -0.0789, "mean_absolute_difference_as_percent_of_the_mean_size": 2.6, "mean_absolute_difference_in_changes_between_members_as_percent_of_their_mean_size": 14.9}, "RPBE against rev-vdW-DF2": {"on_each_member's_sign": {"agree": 9, "disagree": 0}, "on_each_pair's_order": {"agree": 33, "disagree": 1, "too_close_to_tell": 2}, "mean_difference": 1.32, "mean_absolute_difference_as_percent_of_the_mean_size": 37.0, "mean_absolute_difference_in_changes_between_members_as_percent_of_their_mean_size": 19.5}}}]}